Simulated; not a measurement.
{"formula": "LaPdSn3", "space_group": "I4mm", "property": "orbital make-up of the electronic states", "method": {"name": "r²SCAN, with Löwdin's projections of the states", "program": "our DFT code", "known_error": "In our tests on 61 crystals, our DFT code and VASP agreed within 0.05 eV on a centre and 1 point on a share nine times in ten, but another choice of orbitals often changes a share by 10 to 60% of itself, and typically moves a centre by 0.1 eV, or by 0.3 for an early metal's d and 0.7 for a metal's p."}, "notes": ["Our DFT code projects the states on free atoms' orbitals, made orthogonal by Löwdin's method, and our own script averages over energy, so counts and shares are approximate.", "A shell's centre is the mean energy of the middle 80% of its filled states, over all its element's atoms, and its marks are the means around their 10% and 90% points. Its count includes its share of the bonds, so a formally empty shell has one too.", "Energies are from the Fermi level, and states are counted down to −12 eV, or −17 for La 5d, Sn 5s and Sn 5p. A shell may have gaps between its marks, so its centre is a mean and needn't be a level. Weight in a distant band can pull a mark far out, and the centre too.", "Densities of states are of both spins, and are converged to about 5%, except beside narrow peaks and in dips. Those at the Fermi level are averaged over about 0.1 eV, so beside a steep edge they take in its tail.", "The rest of the states lies in shells that aren't named, such as most elements' outer s, or in no orbital, as between the atoms. Most metals' empty p shells aren't projected on, so their neighbours' counts and shares take in part of that weight.", "The d shell of La is wide enough to take in part of the neighbours' states, so its weight in the filled states and at the Fermi level can be too high.", "The f shell of La is empty in the free atom, so its count is mixed in from other states, and its weight in the filled states and at the Fermi level depends much on the projection.", "These states are calculated without spin–orbit coupling, which would split Sn 5p."], "values": {"filled_shells": {"La 5d": {"electrons_per_atom": 2.0, "centre_eV": -2.69, "lower_mark_eV": -7.5, "upper_mark_eV": -0.6}, "La 4f": {"electrons_per_atom": 0.2, "centre_eV": -1.28, "lower_mark_eV": -4.4, "upper_mark_eV": -0.2}, "Pd 4d": {"electrons_per_atom": 9.3, "centre_eV": -3.97, "lower_mark_eV": -5.2, "upper_mark_eV": -2.5}, "Sn 5s": {"electrons_per_atom": 1.4, "centre_eV": -7.56, "lower_mark_eV": -10.2, "upper_mark_eV": -2.3}, "Sn 5p": {"electrons_per_atom": 2.6, "centre_eV": -3.29, "lower_mark_eV": -7.3, "upper_mark_eV": -0.9}}, "states_at_the_fermi_level_per_eV_per_atom": 0.25, "mean_states_per_eV_per_atom_in_ranges_from_the_fermi_level": {"−1.5 to 0 eV": 0.39, "−0.3 to 0 eV": 0.32, "0 to 0.3 eV": 0.22, "0 to 1.5 eV": 1.86}, "shares_at_the_fermi_level_percent": {"Sn 5p": 45, "La 5d": 21, "Sn 5s": 11, "La 4f": 10, "Pd 4d": 8, "the rest": 6}, "states_at_the_fermi_level_per_eV_per_atom_of_its_element": {"La 5d": 0.26, "La 4f": 0.12, "Pd 4d": 0.096, "Sn 5s": 0.043, "Sn 5p": 0.18}}, "structure": {"cell": {"a": 4.884, "c": 10.788}, "sites": [["La", "2a", 0, 0, 0], ["Pd", "2a", 0, 0, 0.332], ["Sn", "2a", 0, 0, 0.5714], ["Sn", "4b", 0, 0.5, 0.2372]], "relaxed_in": "r²SCAN", "starting_structure": "a calculated one from the Open Quantum Materials Database"}, "ground_state": {"method": "r²SCAN", "program": "our DFT code", "energy_above_hull_meV_per_atom": 52, "magnetic_order": "none"}, "notes_on_the_results": {"notes": ["Within 1.5 eV of the Fermi level the density of states, per eV and atom and averaged over about 0.1 eV, is highest (7.34) at +1.40 eV. Within 1.5 eV of the Fermi level it is lowest (0.22) at +0.15 eV.", "The remaining notes are on the crystal's structure and ground state.", "Another structure of this formula, one from OQMD in space group Cmmm, lies 52 meV per atom below the crystal."]}, "run_times": {"this_property": ["Our DFT code, r²SCAN single point with density of states (5 atoms, 8×8×8 k-mesh, 15×15×15 k-mesh for the density of states): 1.7 min on 4 vCPUs (Intel Xeon)."]}}